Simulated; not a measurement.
{"formula": "FeP4", "space_group": "P2_1/c", "property": "band gap", "method": {"name": "HSE06, without phonons or spin–orbit coupling, but for the values that name the coupling", "program": "dft", "known_error": "In our tests on eight compounds of Cr, Fe, Co or Ni without moments, HSE06's gap was always wider than the measured one, by 0.5 to 2.3 eV, about as much as it lay above plain r²SCAN's."}, "notes": ["If this gap lies between the filled and the empty d levels of Fe, HSE06 may overstate it, since in pyrite it sets such levels over 1 eV farther apart than GW does (Zhang and Jiang, 2021, Front. Chem. 9, 747972).", "HSE06's band edges were sought on its k-mesh, at points where the ground state's bands lie at or near their edges, and where its own levels pointed to a narrower gap. So a place that symmetry doesn't fix is usually taken from those bands, and is only rough.", "Coordinates of k are in the reciprocal axes of the conventional cell.", "The remaining notes are on the crystal's structure and ground state.", "A crystal with this formula and space group has been made, but this one began from another, predicted structure, and needn't have the same arrangement of atoms.", "r²SCAN puts the magnetic metals Cr, Fe and Co too low in energy beside many of their compounds, so one that has been made can seem unstable, most of all where that element is among its competing phases."], "caution": "The crystal's structure or ground state is in some doubt; see the notes after the results.", "structure": {"cell": {"a": 4.607, "b": 4.595, "c": 6.842, "beta": 99.53}, "sites": [["Fe", "2a", 0, 0, 0], ["P", "4e", 0.204, 0.1922, 0.7482], ["P", "4e", 0.3752, 0.6571, 0.0867]], "relaxed_in": "r²SCAN", "starting_structure": "a calculated one from the Alexandria database"}, "values": {"band_gap_eV": 1.4, "gap_type": "indirect", "valence_top_at": "zone-boundary point k = (0.5, 0.5, 0)", "conduction_bottom_at": "Γ", "least_direct_gap_eV": 1.83, "least_direct_gap_at": "near k = (0.24, 0.24, −0.38)", "band_gap_with_spin_orbit_eV": 1.39}, "measured": ["Measured on FeP4 (monoclinic, P21/c): band gap 0.32 eV (300 K, thermal gap, twice the resistivity activation energy, resistivity vs temperature)."], "ground_state": {"method": "r²SCAN", "program": "dft", "energy_above_hull_meV_per_atom": 66, "band_gap_eV": 0.6, "magnetic_order": "none"}, "notes_on_the_results": {"notes": ["The gap with spin–orbit coupling is HSE06's, less the 0.01 eV that the coupling takes from the gap in r²SCAN on this structure.", "The remaining notes are on the crystal's structure and ground state.", "The crystal lies 66 meV per atom above another structure of this formula, a measured one (COD 1539808) in space group C2/c."]}, "run_times": {"this_property": ["HSE06 single point with band energies (10 atoms, 96 k-points, bands at 7 k-points): 17 s on 16 vCPUs (Intel Xeon).", "r²SCAN+SOC single point with band energies (10 atoms, 96 k-points, with a search for the band edges over many further k-points): 5 s on 16 vCPUs (AMD EPYC).", "Together these used 5.9 vCPU-minutes.", "Of these, the runs added for a study of the band edges with spin–orbit coupling (methods run: r²SCAN+SOC) used 80 vCPU-seconds.", "A calculation may also rest on runs that weren't added for it."]}}